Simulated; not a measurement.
{"what": "The passage of one Ne atom from the gas through monolayer 1H-MoS₂ with two S vacancies, one in each face and as close as they can be.", "series": ["Gases through monolayer 1H-MoS₂ with two S vacancies, one in each face and as close as they can be (the gas changes)", "Ne through openings in monolayer 1H-MoS₂ (the opening changes)", "Ne through sheets with two chalcogen vacancies, one in each face and as close as they can be (the sheet changes)"], "method": "Plane-wave PAW DFT in VASP 6.6.1, with Gaussian smearing of 0.01 eV, and a correction of the energy for the cell's dipole. Structures, and every value that names no other method, are from r²SCAN+rVV10 on Γ alone, at its own lattice constant. Structures, paths and vibrations are on quicker settings (450 eV, coarser grids and softer datasets), and the values under energies are single points at 500 eV. At each minimum and top the next lower total moment was tried too. So was the next higher, if the free guest and the empty sheet have that much, if moments were opposed, or if the gap for turning a spin was under 1.2 eV. Where a low-lying state had two or more unpaired electrons on separate atoms, one start with those opposed was tried as well. The values of HSE06+D3(BJ), rev-vdW-DF2, RPBE+D3(0) are single points at those structures, from r²SCAN+rVV10's lowest spin state and any of another total within 0.4 eV, and not their own minima or saddles. D3 is added by the library dftd3, with no three-body term. Each value under energies includes the change that r²SCAN+rVV10 gave on a shifted 2×2 k-mesh. The periodic cell is neutral, with one guest, and the sheet free-standing, with no substrate or field. Spin is collinear, with no spin–orbit coupling. Energies are static, with no zero-point or thermal terms, except where they say so.", "search": "The learned potential PET-MAD-S 1.6 proposed the structures. It relaxed the gas from 36 random places and turns within the sheet, each at a fixed height and within 2.0 Å of the defect's middle, and from ten above it. From 6 of the lowest of those in which the gas and the sheet stayed whole, it pulled the gas out to both sides, which gave 6 whole ways through. r²SCAN+rVV10 followed the lowest 2 unlike ones from end to end, by our own optimiser: each image was relaxed across the path, with a spring to its proposed place, and the saddles of any highest humps were then converged with no spring. A saddle's order was tested only in the gas's own vibrations. Minima were relaxed in r²SCAN+rVV10 with every atom free and the cell fixed. No way was tried on which the gas comes out in pieces or changes atoms with the sheet, and reactions weren't searched for, so a lower route or minimum may exist.", "lab_check": "This kind missed four of its five marks against measurements, in r²SCAN+rVV10, one of them only for want of two rates. The barriers out of bilayer silica's cage for Ar, Kr and Xe are 1% under, 11% over and 22% over those that we infer from release temperatures on Ru (Zhong et al., Adv. Funct. Mater. 29, 1806583), so their rise from Ar to Xe is 57% too steep. Ten wells on graphene are 19% deeper in all than values scaled from graphite's, and neon's twice as deep. Three wells' heights are within 4%. Of twelve measured limits on rates through perfect sheets, ten are met, and for two we have no rate. We found no measured barrier for a known vacancy, boundary or hole, so those are unchecked.", "known_errors": "The search can miss a lower path or minimum. Eight random cases were searched again, harder and from another seed: seven gave the same within 2 meV, and one a top 16% higher. In cells 1.8 times as large, three cases on graphene and h-BN had tops and wells within 7%. The other functionals are at the main one's lattice constant, so part of their spread is strain. In graphene and h-BN, RPBE gains about 0.8 eV for each Å by which the sheet's bonds lengthen in all, which can be most of a low barrier, and rev-vdW-DF2 a third of that. On the chalcogenides that turns the relaxations' noise into up to 0.01 eV, or all of helium's well. ", "definitions": "Energies count from the free, relaxed gas and the empty sheet, unless they say otherwise. The path runs from above the sheet to below it. A height is that of the gas's centre of mass over the sheet's middle plane, as that lies about the opening. A well is a minimum in which the gas is whole, and none of its atoms lies within 1.2 times their covalent radii's sum of one of the sheet's. A minimum that fails that test counts as bonded, but for a noble gas's. The energy that is simply called the well's is that of the lowest before the path's first hump, or where the faces are alike, of any deeper one after its last, whose mirror image would come first. One within the opening is any between the first and last humps, and can lie outside the sheet. The contacts are the shortest, and the tightest for the atoms' covalent radii, and needn't be whole shells. An element's widening is the mean move, away from the gas and within the sheet's plane, of its atom that is nearest to the gas and any up to 0.3 Å further.", "empty_sheet": {"cell": "Mo27S52", "lattice_constant_A": 3.176, "faces_are_alike": true, "widest_straight_channel_radius_to_the_nuclei_A": 1.73, "cell_moment_muB": 0, "gap_between_the_cells_levels_at_Γ_eV": {"r²SCAN+rVV10": 1.19, "HSE06+D3(BJ)": 1.69}, "about": "It was relaxed from the lowest form that an earlier search, in our DFT code, had found from starts near the plain cut. One whose atoms have hopped to other sites could be lower.", "largest_move_as_the_opening_relaxed_A": 0.19}, "free_gas": {"moment_muB": 0}, "outcome": "In r²SCAN+rVV10 the cell's moment at the top isn't that of the empty sheet and the free gas, so the top and any rate assume that the spin changes freely on the way.", "energies": {"top_over_the_free_gas_eV": {"r²SCAN+rVV10": 6.04, "HSE06+D3(BJ)": 5.49, "rev-vdW-DF2": 6.68, "RPBE+D3(0)": 6.87}, "well_over_the_free_gas_eV": {"r²SCAN+rVV10": -0.085, "HSE06+D3(BJ)": -0.064, "rev-vdW-DF2": -0.052, "RPBE+D3(0)": -0.052}, "top_over_the_well_eV": {"r²SCAN+rVV10": 6.12, "HSE06+D3(BJ)": 5.55, "rev-vdW-DF2": 6.73, "RPBE+D3(0)": 6.92}}, "agreement": {"top_over_the_free_gas": "The 4 functionals span 1.38 eV (23% of r²SCAN+rVV10's value), and agree on the sign.", "well_over_the_free_gas": "The 4 functionals span 0.033 eV (39% of r²SCAN+rVV10's value), and agree on the sign."}, "the_gas's_vibrations_per_cm": {"about": "Harmonic, with the sheet held still, and negative where imaginary. Those under about 100 are within the noise.", "at_the_top": [270, 362], "along_the_path": -224}, "what_zero_point_energy_would_add_to_the_top_eV": 0.039, "rates": {"about": "Passages a second through one opening, from the gas at 1 bar, by harmonic transition-state theory with no tunnelling: the prefactor times exp(−top/kT). The prefactor has the ideal gas's free energy, and its vibrations and zero-point energy, free and at the top, with the sheet held still and soft or imaginary modes taken as at least 50 cm⁻¹. It counts one saddle, however many alike there are, and assumes that the opening is empty, so it's rough, by a factor of ten or more. A method whose rate would exceed that at which the gas arrives at the channel is left out.", "at_25_C": {"the_gas's_entropy_J_per_mol_K": 146, "log10_of_arrivals_per_s": 8.5, "log10_of_the_prefactor_per_s": 5.8, "log10_of_the_rate_per_s": {"r²SCAN+rVV10": -96.3, "HSE06+D3(BJ)": -87.0, "rev-vdW-DF2": -107.1, "RPBE+D3(0)": -110.3}, "spread_in_decades": 23.3}, "at_400_C": {"the_gas's_entropy_J_per_mol_K": 163, "log10_of_arrivals_per_s": 8.3, "log10_of_the_prefactor_per_s": 6.0, "log10_of_the_rate_per_s": {"r²SCAN+rVV10": -39.2, "HSE06+D3(BJ)": -35.1, "rev-vdW-DF2": -44.0, "RPBE+D3(0)": -45.4}, "spread_in_decades": 10.3}}, "well_before_the_top": {"height_A": 3.66, "from_the_axis_A": 0.04, "closest_contacts_A": ["Ne to Mo 4.00", "Ne to Mo 4.01", "Ne to Mo 4.02", "Ne to S 3.67", "Ne to S 3.68", "Ne to S 3.69"], "bader_charge_e": -0.02, "largest_move_of_a_sheet_atom_A": 0.0, "cell_moment_muB": 0, "gap_between_the_cells_levels_at_Γ_eV": {"r²SCAN+rVV10": 1.19, "HSE06+D3(BJ)": 1.69}}, "top_of_the_path": {"height_A": 0.0, "from_the_axis_A": 0.15, "closest_contacts_A": ["Ne to Mo 2.23", "Ne to Mo 2.27", "Ne to Mo 2.31"], "bader_charge_e": -0.09, "widening_A": {"Mo": 0.63}, "largest_move_of_a_sheet_atom_A": 0.69, "sheet_bonds_opened": ["Mo–Mo from 2.84 to 3.78 Å", "Mo–Mo from 2.84 to 4.10 Å", "Mo–Mo from 2.84 to 3.88 Å"], "cell_moment_muB": {"r²SCAN+rVV10": 2.0, "HSE06+D3(BJ)": 2.0, "rev-vdW-DF2": 2.0, "RPBE+D3(0)": 2.0}, "largest_opposed_moments_in_the_atoms'_spheres_muB": {"r²SCAN+rVV10": [1.5, -1.12], "HSE06+D3(BJ)": [1.63, -1.28], "rev-vdW-DF2": [1.32, -0.83], "RPBE+D3(0)": [1.38, -0.94]}, "gap_between_the_cells_levels_at_Γ_eV": {"r²SCAN+rVV10": 0.36, "HSE06+D3(BJ)": 1.01}, "energy_of_deforming_the_sheet_alone_eV": 4.15}, "path": {"about": "In r²SCAN+rVV10 on the quicker settings and the coarser mesh, with the smearing's entropy. Here energies count from the first image, in which the gas is already near the sheet, at about -0.04 eV from the free gas. The images include the saddles that were climbed. The others are only roughly relaxed, on springs, and can lie a few per cent over those. Of two humps that mirror each other only one was climbed. ", "images_height_A": [4.56, 4.17, 3.78, 3.39, 3.0, 2.61, 2.23, 1.92, 1.64, 1.29, 0.96, 0.64, 0.41, 0.0, -0.44, -0.68, -1.02, -1.35, -1.63, -1.93, -2.29, -2.63, -3.02, -3.4, -3.78, -4.17, -4.56], "images_eV": [0.0, -0.02, -0.03, -0.03, 0.04, 0.25, 0.7, 1.41, 2.37, 3.55, 4.68, 5.43, 5.77, 6.03, 5.75, 5.35, 4.52, 3.34, 2.42, 1.39, 0.62, 0.23, 0.04, -0.03, -0.03, -0.02, 0.0], "images_cell_moment_muB": [0.0, 0.0, 0.0, 0.0, 0.0, 0.0, 0.0, 0.0, 0.0, 2.0, 2.0, 2.0, 2.0, 2.0, 2.0, 2.0, 2.0, 2.0, 0.0, 0.0, 0.0, 0.0, 0.0, 0.0, 0.0, 0.0, 0.0], "saddles": [{"height_A": 0.0, "eV": 6.03}], "other_paths_tops_eV": [6.29]}, "structures": {"about": "Cartesian positions in Å, from r²SCAN+rVV10, of the guest and then of 24 of the sheet's atoms about its way.", "cell": [[14.29, 8.25, 0.0], [-14.29, 8.25, 0.0], [0.0, 0.0, 17.0]], "empty": ["Mo 3.12 -1.80 0.00", "Mo 1.42 0.82 0.00", "S 3.05 0.02 1.56", "S 3.05 0.02 -1.56", "Mo 4.72 0.92 0.00", "Mo -1.42 0.82 0.00", "Mo -3.15 3.62 0.00", "S -1.54 2.63 1.56", "S -1.54 2.63 -1.56", "Mo 0.00 3.60 0.00", "S 1.54 2.63 1.56", "S 1.54 2.63 -1.56", "Mo 3.15 3.62 0.00", "Mo -1.56 -4.54 0.00", "Mo -3.12 -1.80 0.00", "S -1.51 -2.65 1.56", "S -1.51 -2.65 -1.56", "Mo 1.56 -4.54 0.00", "Mo 0.00 -1.64 0.00", "S 1.51 -2.65 1.56", "S 1.51 -2.65 -1.56", "Mo -4.72 0.92 0.00", "S -3.05 0.02 1.56", "S -3.05 0.02 -1.56"], "well_before_the_top": ["Ne -0.02 -0.03 3.65", "Mo 3.12 -1.80 0.00", "Mo 1.42 0.82 0.00", "S 3.05 0.02 1.55", "S 3.05 0.02 -1.56", "Mo 4.72 0.92 0.00", "Mo -1.42 0.82 0.00", "Mo -3.15 3.62 0.00", "S -1.54 2.63 1.55", "S -1.54 2.63 -1.56", "Mo 0.00 3.60 0.00", "S 1.54 2.63 1.55", "S 1.54 2.63 -1.56", "Mo 3.15 3.62 0.00", "Mo -1.56 -4.54 0.00", "Mo -3.12 -1.80 0.00", "S -1.51 -2.65 1.55", "S -1.51 -2.65 -1.56", "Mo 1.56 -4.54 0.00", "Mo 0.00 -1.64 0.00", "S 1.51 -2.65 1.55", "S 1.51 -2.65 -1.56", "Mo -4.72 0.92 0.00", "S -3.05 0.02 1.55", "S -3.05 0.02 -1.56"], "top_of_the_path": ["Ne 0.10 -0.10 0.00", "Mo 3.17 -1.87 0.00", "Mo 1.91 1.26 0.00", "S 3.19 -0.03 1.58", "S 3.18 -0.02 -1.58", "Mo 4.79 0.89 0.00", "Mo -1.86 1.11 0.00", "Mo -3.16 3.71 0.00", "S -1.59 2.81 1.62", "S -1.59 2.81 -1.62", "Mo 0.00 3.67 0.00", "S 1.61 2.89 1.65", "S 1.61 2.89 -1.65", "Mo 3.17 3.77 0.00", "Mo -1.67 -4.63 0.00", "Mo -3.14 -1.83 0.00", "S -1.66 -2.83 1.64", "S -1.66 -2.83 -1.64", "Mo 1.63 -4.63 0.00", "Mo -0.06 -2.33 0.00", "S 1.64 -2.82 1.61", "S 1.64 -2.82 -1.61", "Mo -4.77 0.89 0.00", "S -3.19 -0.02 1.61", "S -3.19 -0.02 -1.61"]}, "run_times": ["r²SCAN+rVV10 relaxations of the perfect sheet's unit in VASP, at eight lattice constants (3 atoms): 1,317 s on 8 vCPUs (AMD EPYC).", "r²SCAN+rVV10 relaxation in VASP, with any trials of other spin states, 5 runs (79 to 80 atoms): 935 to 2,178 s each on 32 vCPUs (AMD EPYC, Intel Xeon).", "a search for resting places and paths, by the learned potential PET-MAD-S 1.6 (80 atoms): 837 s on 8 vCPUs (AMD EPYC).", "r²SCAN+rVV10 relaxation of one image across its path, in VASP, 66 runs (80 atoms): 337 to 15,857 s each on 16 vCPUs (AMD EPYC, Intel Xeon).", "r²SCAN+rVV10 search for a saddle in VASP, with the guest's vibrations and any trials of other spin states there, 3 runs (80 atoms): 4,543 to 9,191 s each on 32 vCPUs (AMD EPYC).", "single points in VASP, with any trials of other spin states, by r²SCAN+rVV10, rev-vdW-DF2, RPBE+D3(0), 3 runs (79 to 80 atoms): 5,588 to 15,936 s each on 16 vCPUs (AMD EPYC, Intel Xeon).", "single points in VASP, with any trials of other spin states, by r²SCAN+rVV10, HSE06+D3(BJ), 3 runs (79 to 80 atoms): 3,249 to 14,831 s each on 32 vCPUs (AMD EPYC, Intel Xeon).", "single points in VASP, with any trials of other spin states, by r²SCAN+rVV10 (79 atoms): 10,288 s on 16 vCPUs (AMD EPYC).", "single points in VASP, with any trials of other spin states, by r²SCAN+rVV10, rev-vdW-DF2, RPBE+D3(0) (1 atoms): 279 s on 8 vCPUs (Intel Xeon).", "single points in VASP, with any trials of other spin states, by r²SCAN+rVV10, HSE06+D3(BJ) (1 atoms): 217 s on 8 vCPUs (AMD EPYC).", "single points in VASP, with any trials of other spin states, by r²SCAN+rVV10 (1 atoms): 58 s on 8 vCPUs (AMD EPYC)."]}